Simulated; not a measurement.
{"formula": "BaPb4Zr2Ti3O15", "space_group": "Pm", "property": "electric field gradients and quadrupole couplings", "method": {"name": "r²SCAN", "program": "dft", "known_error": "In our tests on 74 crystals, 83 quadrupole couplings of various elements lay typically 10% from the measured ones, and within 25% four times in five, though small ones can be far off."}, "notes": ["The gradients are for atoms at rest. Vzz is the tensor's principal value of largest size. A coupling is the size of eQVzz/h, for the isotope's tabulated quadrupole moment Q (Stone, IAEA, INDC(NDS)-0833, 2021). A site's number counts its element's sites in the structure's order.", "Spin–orbit coupling is left out, which can move the gradients at and beside Pb. In our tests it moved some heavy elements' by next to nothing, and Bi's in Bi₂Se₃ by over half.", "We haven't compared a gradient at Pb1, Pb2, Pb3 and Pb4 with measurement, so the known error doesn't cover it.", "The remaining notes are on the crystal's structure and ground state.", "The gap in r²SCAN is typically 20 to 30% too narrow, by our tests."], "caution": "Some of these results are doubtful; see the notes after them.", "structure": {"cell": {"a": 4.273, "b": 4.025, "c": 19.92, "beta": 90.25}, "sites": [["Ba", "1a", -0.0087, 0, -0.0001], ["Pb", "1a", 0.0627, 0, 0.5777], ["Pb", "1a", 0.0626, 0, 0.7863], ["Pb", "1a", 0.0656, 0, 0.3858], ["Pb", "1a", 0.0748, 0, 0.1944], ["Zr", "1b", 0.4893, 0.5, 0.8946], ["Zr", "1b", 0.499, 0.5, 0.6852], ["Ti", "1b", 0.5131, 0.5, 0.4843], ["Ti", "1b", 0.5179, 0.5, 0.2918], ["Ti", "1b", 0.5175, 0.5, 0.0984], ["O", "1a", 0.4109, 0, 0.6876], ["O", "1a", 0.4251, 0, 0.8957], ["O", "1a", 0.4278, 0, 0.4862], ["O", "1a", 0.434, 0, 0.2939], ["O", "1a", 0.4479, 0, 0.1015], ["O", "1b", 0.4173, 0.5, 0.5805], ["O", "1b", 0.4188, 0.5, 0.3892], ["O", "1b", 0.4224, 0.5, 0.1973], ["O", "1b", 0.4232, 0.5, 0.7904], ["O", "1b", 0.461, 0.5, 0.0036], ["O", "1b", 0.9227, 0.5, 0.4864], ["O", "1b", 0.9267, 0.5, 0.2936], ["O", "1b", 0.932, 0.5, 0.0993], ["O", "1b", 0.9574, 0.5, 0.9004], ["O", "1b", 0.9589, 0.5, 0.689]], "relaxed_in": "r²SCAN", "starting_structure": "a calculated one from the Materials Project"}, "values": {"sites": {"Ba": {"Vzz_1e21_V_per_m2": 3.99, "asymmetry": 0.33, "isotope": "137Ba", "quadrupole_coupling_size_MHz": 22.8, "highest_NQR_line_MHz": 11.6}, "Pb1": {"Vzz_1e21_V_per_m2": -17.5, "asymmetry": 0.47}, "Pb2": {"Vzz_1e21_V_per_m2": -8.09, "asymmetry": 0.86}, "Pb3": {"Vzz_1e21_V_per_m2": -11.9, "asymmetry": 0.23}, "Pb4": {"Vzz_1e21_V_per_m2": -9.9, "asymmetry": 0.29}, "Zr1": {"Vzz_1e21_V_per_m2": -9.1, "asymmetry": 0.69, "isotope": "91Zr", "quadrupole_coupling_size_MHz": 38.7, "highest_NQR_line_MHz": 10.8}, "Zr2": {"Vzz_1e21_V_per_m2": -4.93, "asymmetry": 0.93, "isotope": "91Zr", "quadrupole_coupling_size_MHz": 21.0, "highest_NQR_line_MHz": 5.61}, "Ti1": {"Vzz_1e21_V_per_m2": -4.14, "asymmetry": 0.29, "Vzz_axis": "along c (towards a neighbouring O)", "isotope": "49Ti", "quadrupole_coupling_size_MHz": 24.7, "highest_NQR_line_MHz": 5.25}, "Ti2": {"Vzz_1e21_V_per_m2": -3.5, "asymmetry": 0.29, "Vzz_axis": "towards a neighbouring O", "isotope": "49Ti", "quadrupole_coupling_size_MHz": 20.9, "highest_NQR_line_MHz": 4.44}, "Ti3": {"Vzz_1e21_V_per_m2": -3.88, "asymmetry": 0.23, "Vzz_axis": "along c (towards a neighbouring O)", "isotope": "49Ti", "quadrupole_coupling_size_MHz": 23.2, "highest_NQR_line_MHz": 4.93}, "O1": {"Vzz_1e21_V_per_m2": 2.97, "asymmetry": 0.33, "isotope": "17O", "quadrupole_coupling_size_MHz": 1.84, "highest_NQR_line_MHz": 0.54}, "O2": {"Vzz_1e21_V_per_m2": 2.79, "asymmetry": 0.44, "isotope": "17O", "quadrupole_coupling_size_MHz": 1.73, "highest_NQR_line_MHz": 0.501}, "O3": {"Vzz_1e21_V_per_m2": 1.86, "asymmetry": 0.67, "isotope": "17O", "quadrupole_coupling_size_MHz": 1.15, "highest_NQR_line_MHz": 0.321}, "O4": {"Vzz_1e21_V_per_m2": 1.96, "asymmetry": 0.4, "isotope": "17O", "quadrupole_coupling_size_MHz": 1.21, "highest_NQR_line_MHz": 0.353}, "O5": {"Vzz_1e21_V_per_m2": -3.22, "asymmetry": 0.64, "isotope": "17O", "quadrupole_coupling_size_MHz": 1.99, "highest_NQR_line_MHz": 0.559}, "O6": {"Vzz_1e21_V_per_m2": -1.23, "asymmetry": 0.82, "isotope": "17O", "quadrupole_coupling_size_MHz": 0.764, "highest_NQR_line_MHz": 0.208}, "O7": {"Vzz_1e21_V_per_m2": -1.79, "asymmetry": 0.55, "isotope": "17O", "quadrupole_coupling_size_MHz": 1.11, "highest_NQR_line_MHz": 0.316}, "O8": {"Vzz_1e21_V_per_m2": -1.6, "asymmetry": 0.6, "isotope": "17O", "quadrupole_coupling_size_MHz": 0.988, "highest_NQR_line_MHz": 0.279}, "O9": {"Vzz_1e21_V_per_m2": 1.75, "asymmetry": 0.74, "isotope": "17O", "quadrupole_coupling_size_MHz": 1.08, "highest_NQR_line_MHz": 0.299}, "O10": {"Vzz_1e21_V_per_m2": 1.42, "asymmetry": 0.42, "isotope": "17O", "quadrupole_coupling_size_MHz": 0.881, "highest_NQR_line_MHz": 0.256}, "O11": {"Vzz_1e21_V_per_m2": 1.15, "asymmetry": 0.16, "isotope": "17O", "quadrupole_coupling_size_MHz": 0.712, "highest_NQR_line_MHz": 0.212}, "O12": {"Vzz_1e21_V_per_m2": 0.96, "asymmetry": 0.27, "isotope": "17O", "quadrupole_coupling_size_MHz": 0.597, "highest_NQR_line_MHz": 0.177}, "O13": {"Vzz_1e21_V_per_m2": -0.9, "asymmetry": 0.08, "isotope": "17O", "quadrupole_coupling_size_MHz": 0.558, "highest_NQR_line_MHz": 0.167}, "O14": {"Vzz_1e21_V_per_m2": 1.29, "asymmetry": 0.31, "isotope": "17O", "quadrupole_coupling_size_MHz": 0.801, "highest_NQR_line_MHz": 0.236}, "O15": {"Vzz_1e21_V_per_m2": -2.24, "asymmetry": 0.42, "isotope": "17O", "quadrupole_coupling_size_MHz": 1.38, "highest_NQR_line_MHz": 0.402}}}, "ground_state": {"method": "r²SCAN", "program": "dft", "energy_above_hull_meV_per_atom": 26, "magnetic_order": "none"}, "notes_on_the_results": {"notes": ["Where the asymmetry is near 1, Vzz's sign and axis say little."]}, "run_times": {"this_property": ["r²SCAN single point with electric field gradients (25 atoms, 128 k-points): 28 s on 16 vCPUs (Intel Xeon)."]}}